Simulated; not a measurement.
{"formula": "ScCoNiSi2", "space_group": "I-4m2", "property": "magnetic ground state among collinear orders", "method": {"name": "r²SCAN", "program": "dft", "known_error": "On metals of V to Ni other than oxides and halides in our tests, it told rightly whether a magnet has a net moment or is an antiferromagnet in 82 of 96, made strong magnets' net moments 14% too large on average, and gave moments to 13 of 22 that have no magnetic order. Its competing phases and elements may have used any of our builds. Put on one zero, their energies agreed within 0.13 meV per atom in nine of ten, but about one magnetic run in fifty ended in another state."}, "notes": ["The moments are spins alone, and a site's is that within a sphere whose radius is about 0.4 of its atom's shortest bond.", "The polarisation is averaged over about 0.1 eV.", "Moments that are too large can reverse the polarisation's sign, as they do in iron.", "r²SCAN puts the magnetic metals Cr, Fe and Co too low in energy beside many of their compounds, so one that has been made can seem unstable, most of all where that element is among its competing phases.", "In our tests r²SCAN made most magnetic metals' net moments too large, a few by over half. A weak moment can be several times too large, and even a large one may not be real."], "caution": "Some of these results are doubtful; see the notes after them.", "structure": {"cell": {"a": 3.791, "c": 9.511}, "sites": [["Sc", "2a", 0, 0, 0], ["Co", "2c", 0, 0.5, 0.25], ["Ni", "2d", 0, 0.5, 0.75], ["Si", "4e", 0, 0, 0.3767]], "relaxed_in": "r²SCAN", "starting_structure": "a calculated one from the Alexandria database"}, "values": {"magnetic_order": "ferromagnetic", "kind_of_order_is_decided_in_this_method": true, "net_moment_μB_per_formula_unit": 1.14, "magnetisation_T": 0.2, "site_moments_μB": {"Sc": 0.06, "Co": 0.9, "Ni": 0.25}, "spin_polarisation_at_fermi_level_percent": 21, "list_of_orders": [{"order": "parallel spins", "energy_meV_per_magnetic_atom": 0}, {"order": "spins opposed in none of the Co–Co pairs at 3.79 Å and all at 5.46 Å", "energy_meV_per_magnetic_atom": 11.8}, {"order": "spins opposed in all of the Co–Co pairs at 3.79 Å and half at 5.46 Å", "energy_meV_per_magnetic_atom": 13.3}, {"order": "spins opposed in 1/4 of the Co–Co pairs at 3.79 Å and 1/4 at 5.46 Å", "energy_meV_per_magnetic_atom": 51}]}, "ground_state": {"method": "r²SCAN", "program": "dft", "energy_above_hull_meV_per_atom": 1}, "notes_on_the_results": {"notes": ["By their coarse meshes of k-points, the list's energies can be several meV off.", "This is the lowest state found from six collinear starts. The list's distances and energies, per Co, are from rougher runs with fewer k-points, on the structure relaxed from parallel spins. With the full k-points, and relaxed only where that promised a gain, the best other state lies 16.2 meV per Co higher. The list leaves out further states, from +99 up."]}}